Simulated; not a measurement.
{"formula": "Ba2Bi2O2Se3", "space_group": "C2/m", "property": "Seebeck coefficient against doping and temperature", "of": {"carriers": "electrons"}, "method": {"name": "Boltzmann equation at a constant relaxation time, on HSE06's bands with spin–orbit coupling, as our own script fitted them to its levels and r²SCAN's", "program": "The DFT code and BoltzTraP2 26.3.1", "known_error": "In our only tests with gaps over 1 eV in r²SCAN, on three oxides and TiCoSb, whose gaps reach 2.2 eV, it fell short of all 14 measured coefficients, typically by a third. Our checks add no k-points between the lines that a note describes, so a value can occasionally be off by several times what they show, above all where many bands cross near an edge, as in a supercell."}, "notes": ["Each mass is that of one parabolic band with as many electrons and the same conductivity or Seebeck coefficient.", "While one sign of carrier conducts, the coefficient depends on how the relaxation time changes with energy, and not on its length. The second set of values has scattering in proportion to the density of states, which in doped crystals missed measurements by more, nearly always falling short, and sometimes had the wrong sign.", "The highest power factor is sought among the dopings of 10¹⁷ to 10²¹ per cm³ that give the coefficient the carriers' own sign, and leave the Fermi level within 0.5 eV of the gap.", "Doping only moves the Fermi level in the static crystal's bands, which is crude at 10²¹ per cm³. Phonon drag and polarons are left out, and whether the crystal can be so doped or so heated isn't calculated.", "The remaining notes are on the crystal's structure and ground state.", "Without spin–orbit coupling, the gap in r²SCAN+rVV10 of a compound of Pb, Bi or Po can be far wider than the real one, as it is in PbTe and Bi₂Te₃.", "With spin–orbit coupling a gap in r²SCAN+rVV10 is usually too narrow, so it needn't be nearer the real one than the gap without."], "caution": "Some of these results are doubtful; see the notes after them.", "values": {"net_doping_per_cm3": [1e+18, 1e+19, 1e+20, 1e+21], "seebeck_coefficient_microvolt_per_K": {"300 K": [-563, -365, -172, -20], "600 K": [-628, -430, -233, -41], "900 K": [-658, -460, -262, -62]}, "seebeck_coefficient_with_scattering_by_density_of_states_microvolt_per_K": {"300 K": [-539, -341, -150, -37], "600 K": [-619, -421, -228, -60], "900 K": [-661, -464, -268, -73]}, "seebeck_coefficient_by_axis_microvolt_per_K": {"best conducting": {"300 K": [-564, -367, -174, -20], "600 K": [-631, -432, -235, -42], "900 K": [-660, -462, -264, -61]}, "second": {"300 K": [-539, -340, -137, null], "600 K": [-571, -372, -168, null], "900 K": [-584, -397, -195, null]}, "third": {"300 K": [null, null, null, null], "600 K": [null, null, null, null], "900 K": [null, null, null, null]}}, "conductivity_over_relaxation_time_1e18_per_ohm_m_s": {"300 K": [0.055, 0.54, 5.3, 38], "600 K": [0.049, 0.49, 4.7, 37], "900 K": [0.044, 0.44, 4.3, 35]}, "conductivity_over_relaxation_time_by_axis_1e18_per_ohm_m_s": {"best conducting": {"300 K": [0.15, 1.5, 15, 110], "600 K": [0.14, 1.4, 14, 110], "900 K": [0.13, 1.3, 13, 100]}, "second": {"300 K": [0.0083, 0.082, 0.74, null], "600 K": [0.0053, 0.052, 0.47, null], "900 K": [0.0036, 0.036, 0.32, null]}, "third": {"300 K": [null, null, null, null], "600 K": [null, null, null, null], "900 K": [null, null, null, null]}}, "undoped_seebeck_coefficient_microvolt_per_K": {"900 K": 13}, "undoped_seebeck_coefficient_with_scattering_by_density_of_states_microvolt_per_K": {"900 K": 143}, "undoped_seebeck_coefficient_by_axis_microvolt_per_K": {"best conducting": {"900 K": -417}, "second": {"900 K": 914}, "third": {"900 K": 812}}, "undoped_conductivity_over_relaxation_time_1e18_per_ohm_m_s": {"900 K": 0.0019}, "undoped_conductivity_over_relaxation_time_by_axis_1e18_per_ohm_m_s": {"best conducting": {"900 K": 0.0037}, "second": {"900 K": 0.0014}, "third": {"900 K": 0.00039}}, "undoped_carriers_of_each_sign_per_cm3": {"900 K": 2.1e+16}, "fermi_level_above_the_conduction_band_bottom_eV": {"300 K": [-0.11, -0.05, 0.02, 0.22], "600 K": [-0.27, -0.15, -0.02, 0.22], "900 K": [-0.44, -0.26, -0.07, 0.22]}, "conductivity_mass_in_electron_masses": {"300 K": [0.52, 0.52, 0.53, 0.73], "600 K": [0.58, 0.58, 0.59, 0.77], "900 K": [0.63, 0.64, 0.65, 0.81]}, "seebeck_mass_in_electron_masses": {"300 K": [1.7, 1.7, 1.6, 0.66], "600 K": [1.4, 1.4, 1.4, 0.69], "900 K": [1.2, 1.2, 1.2, 0.7]}, "highest_power_factor_over_relaxation_time_1e10_W_per_m_K2_s": {"300 K": 16, "600 K": 28, "900 K": 35}, "doping_at_that_power_factor_per_cm3": {"300 K": 1e+20, "600 K": 2e+20, "900 K": 2e+20}, "seebeck_coefficient_at_that_power_factor_microvolt_per_K": {"300 K": -160, "600 K": -178, "900 K": -185}, "gap_of_these_bands_eV": 1.42}, "structure": {"cell": {"a": 13.905, "b": 4.18, "c": 9.781, "beta": 123.6}, "sites": [["Ba", "4i", 0.0989, 0, 0.3963], ["Bi", "4i", 0.3135, 0, 0.8668], ["O", "4i", 0.3138, 0, 0.6543], ["Se", "2a", 0, 0, 0], ["Se", "4i", 0.3611, 0, 0.2709]], "relaxed_in": "r²SCAN+rVV10", "starting_structure": "a measured one from the Crystallography Open Database"}, "ground_state": {"method": "r²SCAN+rVV10", "program": "dft", "energy_above_hull_meV_per_atom": 0, "magnetic_order": "none"}, "notes_on_the_results": {"notes": ["The bands are r²SCAN's, corrected by a fit to HSE06's own levels at 41 k-points. Near the edges the fit misses a point that is left out of it by about 2 meV, on average.", "The bands have a gap of 1.42 eV, against a gap of 1.19 eV in r²SCAN with spin–orbit coupling.", "Within 0.3 eV of their bottom, the conduction bands have minima at the zone-boundary point k = (1, 0, −0.5) (one valley). Here k is in the reciprocal axes of the conventional cell. Valleys with a barrier of under 15 meV between them count as one. Where two bands cross, the interpolation can make the crossing look like a valley.", "The sums count the calculated bands' states within 1.2 eV of the band edges, with BoltzTraP2's limit on the Fermi function's argument (fd._FD_XMAX) set to 60. For the second set, our script finds the mean squared velocity at each energy in bins of 0.005 meV, on up to eight randomly shifted k-meshes.", "BoltzTraP2 interpolated the bands from 1,013 k-points that symmetry leaves distinct, and misses further points near the edges by about 1 meV. The crystal's lattice planes lie up to 8.1 Å apart, so each k-point near a band edge was put on a line of 12 across the zone, at right angles to those planes. As a check, the sums were repeated with lines of half as many, and with a Fourier series that is smoother from one line to the next, each time with other random shifts. That changes the given tables of Seebeck coefficients and conductivities by 5% or less, with a coefficient's size taken as at least 86 μV/K and at most 500. The values along an axis are null wherever it conducts under 2% as well as the best, since the fit's errors of a few meV can exceed the bands' own dispersion along it.", "The undoped values hang on the gap, and the coefficient above all on the assumption that electrons and holes have the same relaxation time. At 900 K they hold only for a perfect crystal, since a real one's defects can outnumber so few carriers. At 300 and 600 K so few carriers cross the gap that they aren't given.", "The values without an axis are for grains of all orientations side by side. In so low a symmetry the axes are the conductivity's principal ones, which are found anew at each doping and temperature. It can conduct under 5% as well along the second and along the third as it does at best, so the coefficient there is of little use, and a few carriers of the other sign can set it.", "The remaining notes are on the crystal's structure and ground state.", "The crystal's relaxation began in space group P2_1/c with 18 atoms in the primitive cell, and ended within 0.03 Å of the higher symmetry of space group C2/m."]}, "run_times": {"this_property": ["r²SCAN single point, 2 runs (9 atoms): 18 s (48 k-points) and 18 s (180 k-points) on 4 vCPUs.", "r²SCAN single point with band energies, 2 runs (9 atoms, 48 k-points): 11 s (bands at 20 k-points) and 25 s (bands at 90 k-points) on 4 vCPUs (AMD EPYC).", "r²SCAN+SOC single point with band energies, 7 runs (9 atoms, 48 k-points): from 9 s (bands at 6 k-points) to 33 s (bands at 128 k-points) on 16 vCPUs (AMD EPYC), summing to 2.5 min.", "Gaussian-process model of a hybrid's correction to the bands, 3 runs: 1 to 2 s each on 4 vCPUs (AMD EPYC), summing to 5 s.", "HSE06+SOC single point with band energies, 2 runs (9 atoms, 24 k-points, light settings): 74 s (bands at 12 k-points) and 84 s (bands at 18 k-points) on 16 vCPUs (AMD EPYC).", "r²SCAN+SOC single point with band energies, 5 runs (9 atoms, 48 k-points): from 23 s to 75 s (both of those: bands at 115 k-points) on 16 vCPUs (Intel Xeon), summing to 3.7 min.", "BoltzTraP2, band interpolation and Boltzmann transport, 3 runs (9 atoms, 5 bands): from 12 s (766 irreducible k-points) to 14 s (1,013 irreducible k-points) on 4 vCPUs (AMD EPYC), summing to 40 s.", "BoltzTraP2, band interpolation and search for valleys (9 atoms, 5 bands, 445 irreducible k-points): 5 s on 4 vCPUs (AMD EPYC).", "Together these used 2.5 vCPU-hours."]}}